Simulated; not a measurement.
{"formula": "C5H12N2O", "space_group": "C2/c", "property": "orbital make-up of the electronic states", "method": {"name": "r²SCAN+rVV10, with Löwdin's projections of the states", "program": "our DFT code", "known_error": "In our tests on 61 crystals, our DFT code and VASP agreed within 0.05 eV on a centre and 1 point on a share nine times in ten, but another choice of orbitals often changes a share by 10 to 60% of itself, and typically moves a centre by 0.1 eV, or by 0.3 for an early metal's d and 0.7 for a metal's p."}, "notes": ["Our DFT code projects the states on free atoms' orbitals, made orthogonal by Löwdin's method, and our own script averages over energy, so counts and shares are approximate.", "A shell's centre is the mean energy of the middle 80% of its filled states, over all its element's atoms, and its marks are the means around their 10% and 90% points. Its count includes its share of the bonds, so a formally empty shell has one too.", "What a shell has below the lowest energy that is counted, as in the 2s bands of N, O and F, is left out, so its count can be short.", "Energies are from the valence-band top, and states are counted down to −12 eV. A shell may have gaps between its marks, so its centre is a mean and needn't be a level. Weight in a distant band can pull a mark far out, and the centre too.", "The shares of the highest filled and the lowest empty state are means over any states that are degenerate with them. Those within 0.3 eV can differ, since a flatter band nearby can outweigh that state.", "The remaining notes are on the crystal's structure and ground state.", "In a crystal of molecules, the gap in r²SCAN+rVV10 was typically 35 to 45% narrower than by G₀W₀ in our tests."], "caution": "Some of these results are doubtful; see the notes after them.", "values": {"filled_shells": {"C 2p": {"electrons_per_atom": 2.9, "centre_eV": -5.3, "lower_mark_eV": -8.1, "upper_mark_eV": -3.7}, "H 1s": {"electrons_per_atom": 0.7, "centre_eV": -5.2, "lower_mark_eV": -9.1, "upper_mark_eV": -2.5}, "O 2p": {"electrons_per_atom": 4.7, "centre_eV": -2.75, "lower_mark_eV": -6.4, "upper_mark_eV": -0.4}, "N 2p": {"electrons_per_atom": 3.2, "centre_eV": -4.24, "lower_mark_eV": -8.7, "upper_mark_eV": -0.2}}, "shares_within_0.3_eV_of_the_valence_band_top_percent": {"N 2p": 63, "H 1s": 17, "O 2p": 12, "C 2p": 6, "the rest": 2}, "shares_within_0.3_eV_of_the_conduction_band_bottom_percent": {"H 1s": 33, "C 2p": 26, "O 2p": 6, "N 2p": 5, "the rest": 30}, "shares_of_the_highest_filled_state_percent": {"N 2p": 67, "H 1s": 17, "O 2p": 8, "C 2p": 7, "the rest": 2}, "shares_of_the_lowest_empty_state_percent": {"H 1s": 44, "C 2p": 13, "N 2p": 1, "the rest": 42}}, "structure": {"cell": {"a": 10.141, "b": 6.186, "c": 9.6, "beta": 95.9}, "sites": [["C", "4e", 0, 0.0165, 0.25], ["C", "8f", 0.0503, 0.3068, 0.6092], ["C", "8f", 0.1902, 0.0133, 0.1158], ["H", "8f", 0.0445, 0.3639, 0.8628], ["H", "8f", 0.0434, 0.2863, 0.4954], ["H", "8f", 0.1244, 0.4308, 0.6404], ["H", "8f", 0.1637, 0.0472, 0.0042], ["H", "8f", 0.2109, 0.1656, 0.1703], ["H", "8f", 0.2208, 0.4121, 0.3742], ["O", "4e", 0, 0.2169, 0.25], ["N", "8f", 0.0848, 0.1004, 0.6762]], "relaxed_in": "r²SCAN+rVV10", "starting_structure": "a measured one from the Crystallography Open Database"}, "ground_state": {"method": "r²SCAN+rVV10", "program": "our DFT code", "energy_above_hull_meV_per_atom": 126, "magnetic_order": "none"}, "notes_on_the_results": {"notes": ["The rest of the states lies in shells that aren't named, such as most elements' outer s, or in no orbital, as between the atoms. At the lowest empty state it is so large that the named shells are a poor description.", "The remaining notes are on the crystal's structure and ground state.", "Its volume ends 10% smaller than in the measured structure from which it began. The calculation leaves out thermal and zero-point expansion.", "Another structure of this formula, a measured one (COD 1100992) in space group P2_1/c, made of separate C₅H₁₂ON₂ molecules whose atoms are bonded differently, lies 73 meV per atom below the crystal."]}, "run_times": {"this_property": ["Our DFT code, r²SCAN+rVV10 single point with density of states (40 atoms, 75 k-points, 726-point k-mesh for the density of states): 30 s on 16 vCPUs (AMD EPYC)."]}}